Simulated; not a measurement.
{"formula": "LiSb2F7", "space_group": "Pnma", "property": "band gap", "method": {"name": "HSE06, without phonons or spin–orbit coupling, but for the values that name the coupling", "program": "dft"}, "notes": ["HSE06's band edges were sought on its k-mesh, at points where the ground state's bands lie at or near their edges, and where its own levels pointed to a narrower gap. So a place that symmetry doesn't fix is usually taken from those bands, and is only rough.", "The change that spin–orbit coupling makes to the gap is from HSE06 made self-consistent with it.", "Coordinates of k are in the reciprocal axes of the conventional cell."], "caution": "The crystal's structure or ground state is in some doubt; see the notes after the results.", "values": {"band_gap_eV": 5.93, "gap_type": "indirect", "valence_top_at": "near k = (0.2, 0, 0.26)", "conduction_bottom_at": "Γ", "least_direct_gap_eV": 5.98, "least_direct_gap_at": "Γ", "band_gap_with_spin_orbit_eV": 5.88, "least_direct_gap_with_spin_orbit_eV": 5.93}, "structure": {"cell": {"a": 8.516, "b": 14.351, "c": 4.631}, "sites": [["Li", "4c", 0.0821, 0.25, 0.1449], ["Sb", "8d", 0.1086, 0.5992, 0.2864], ["F", "4c", 0.4087, 0.25, 0.6259], ["F", "8d", -0.0058, 0.6567, 0.6022], ["F", "8d", 0.1495, -0.0019, 0.5974], ["F", "8d", 0.1978, 0.153, 0.9432]], "relaxed_in": "r²SCAN+rVV10", "starting_structure": "a calculated one from the Materials Project"}, "ground_state": {"method": "r²SCAN+rVV10", "program": "dft", "energy_above_hull_meV_per_atom": 0, "band_gap_eV": 5.09, "band_gap_with_spin_orbit_eV": 5.04, "magnetic_order": "none"}, "notes_on_the_results": {"notes": ["The remaining notes are on the crystal's structure and ground state.", "Learned potentials relaxed some other structures of this formula and put them higher, and DFT didn't calculate them, so one may still be lower."], "on_the_method": {"known_error": "In our tests on ten ionic halides to which it gave 4 to 6 eV, HSE06 was 1.1 to 2.6 eV narrower than the measured band gap."}}, "run_times": {"this_property": ["HSE06 single point with band energies (40 atoms, 18 k-points, bands at 7 k-points): 33 s on 32 vCPUs (AMD EPYC).", "HSE06 single point with band energies (40 atoms, 6 k-points, bands at 1 k-point): 17 s on 16 vCPUs (AMD EPYC).", "HSE06+SOC single point with band energies (40 atoms, 6 k-points, bands at 1 k-point): 63 s on 32 vCPUs (AMD EPYC).", "Together these used 56 vCPU-minutes."]}}